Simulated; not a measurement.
{"formula": "Rh6Ga5Al", "space_group": "Immm", "property": "plasma frequency and Fermi velocity", "method": {"name": "r²SCAN", "program": "The DFT code and BoltzTraP2 26.3.1", "known_error": "In our tests on 28 metals, its plasma frequencies missed the measured ones by 13% in the median and were mostly too high, most of all in the magnets Fe and FeSn, at 1.7 and 2.6 times the measured."}, "notes": ["BoltzTraP2 interpolated the bands from 4232 irreducible k-points. The sums over the Fermi surface are at 300 K, without spin–orbit coupling. The plasma frequency is Drude's, unscreened. All electrons are taken to have one mean free path λ, which isn't calculated. Correlations that make electrons heavier are left out."], "structure": {"cell": {"a": 4.241, "b": 5.988, "c": 12.728}, "sites": [["Rh", "4g", 0, 0.2499, 0], ["Rh", "8l", 0, 0.25, 0.3335], ["Ga", "2b", 0, 0.5, 0.5], ["Ga", "4i", 0, 0, 0.1671], ["Ga", "4j", 0.5, 0, 0.3353], ["Al", "2c", 0.5, 0.5, 0]], "relaxed_in": "r²SCAN", "starting_structure": "a calculated one from the Alexandria database"}, "values": {"plasma_frequency_eV": 4.99, "rms_fermi_velocity_1e5_m_per_s": 6.68, "resistivity_times_mean_free_path_1e-16_ohm_m2": 15.5, "lowest_plasma_frequency_eV": 4.89, "highest_plasma_frequency_eV": 5.1, "resistivity_times_mean_free_path_along_best_axis_1e-16_ohm_m2": 14.8, "resistivity_times_mean_free_path_along_worst_axis_1e-16_ohm_m2": 15.9}, "ground_state": {"method": "r²SCAN", "program": "dft", "energy_above_hull_meV_per_atom": 1, "magnetic_order": "none"}, "notes_on_the_results": {"notes": ["The plasma frequency is 5.10 eV along a, 4.97 along c and 4.89 along b, with a root mean square of 4.99. On their own k-mesh, these sums have 0.29 states per eV and atom at the Fermi level.", "The resistivity times λ is 14.8 × 10⁻¹⁶ Ω m² along a, 15.7 along c and 15.9 along b, with a harmonic mean of 15.5."]}, "run_times": {"this_property": ["r²SCAN single point with band energies, 13 runs (12 atoms, 243 k-points): from 9 s (bands at 93 k-points) to 32 s (bands at 1,058 k-points) on 16 vCPUs (AMD EPYC), summing to 4.9 min.", "BoltzTraP2, band interpolation and Boltzmann transport, 4 runs (12 atoms, 7 bands): from 9 s (578 irreducible k-points) to 23 s (1,513 irreducible k-points) on 4 vCPUs (AMD EPYC), summing to 56 s.", "BoltzTraP2, band interpolation and Boltzmann transport (12 atoms, 7 bands, 4,232 irreducible k-points): 84 s on 32 vCPUs (AMD EPYC).", "Together these used 2.1 vCPU-hours."]}}